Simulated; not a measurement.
{"formula": "Sc2Pd2In", "space_group": "P4/mbm", "property": "surface energy and work function", "of": {"face": "(1 0 0)", "termination": "half a plane of In, with Pd at 0.97 Å beneath it as cut"}, "method": {"name": "r²SCAN on a slab", "program": "dft", "known_error": "In our r²SCAN tests, work functions were 0.2 eV too low on average and up to 0.7 (37 faces of 16 crystals), and five elements' mean surface energies within 21% of measurement; compounds' are untested."}, "notes": ["The surface stress is rough: in our test on one face of a metal, it went from 0.8 to 1.9 N/m with the mesh and the thickness.", "The cut leaves half of one plane on each side, and a face that ends in a whole plane can have very different values.", "The cut breaks 15.8 Sc–In (3.26 Å), 15.8 Sc–Pd (2.83 Å), 7.9 Pd–In (2.95 Å) and 4.0 Pd–Pd (2.76 Å) bonds per nm², for the two new faces together.", "The slab is bare and stoichiometric. A learned potential (PET-OMat) chose its cut and starting positions, from which r²SCAN relaxed it. A reconstruction may have been missed, and no other thickness was tried."], "values": {"surface_energy_J_per_m2": 1.46, "work_function_eV": 4.12, "tensile_surface_stress_averaged_over_directions_N_per_m": 1.3, "outer_atoms_move_out_from_slab_middle_A": {"In": -0.21}}, "structure": {"cell": {"a": 7.518, "c": 3.359}, "sites": [["Sc", "4g", 0.17, 0.67, 0], ["Pd", "4h", 0.3704, 0.8704, 0.5], ["In", "2b", 0, 0, 0.5]], "relaxed_in": "r²SCAN", "starting_structure": "a calculated one from the Alexandria database", "slab": {"atoms": 40, "thickness_A": 15.0, "surface_cell": {"a": 3.36, "b": 15.04, "gamma": 90.0}}}, "ground_state": {"method": "r²SCAN", "program": "dft", "energy_above_hull_meV_per_atom": 0, "magnetic_order": "none"}, "notes_on_the_results": {"notes": ["Another cut of this face gives 1.47 J/m², as the mean of its two sides."]}, "run_times": {"this_property": ["The learned potential PET-OMat, first guess at the structure, which DFT may not use (10 atoms): 8 s on 4 vCPUs (AMD EPYC).", "The learned potential PET-OMat, screening and relaxations of candidate slabs, 3 runs (at most 112 atoms): from 50 s (1 face) to 3.8 min (9 faces) on 16 vCPUs (AMD EPYC), summing to 5.7 min.", "r²SCAN relaxation in a fixed cell, 5 runs (cell with vacuum): from 32 s (40 atoms, 33 k-points, 4 steps) to 2.2 min (50 atoms, 20 k-points, 6 steps) on 16 vCPUs, summing to 4.7 min.", "r²SCAN single point, 9 runs: from 11 s (10 atoms, 1,224 k-points) to 82 s (20 atoms, 612 k-points) on 16 vCPUs, summing to 5.4 min.", "Together these used 4.2 vCPU-hours.", "These runs were for 5 cuts of its faces together."]}}